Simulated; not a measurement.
{"formula": "BaO2", "space_group": "P2_1/c", "property": "effective masses", "method": {"name": "r²SCAN without spin–orbit coupling or phonons, as the bare bands' conductivity masses, averaged over each edge's carriers at 300 K", "program": "The DFT code and BoltzTraP2 26.3.1"}, "notes": ["A carrier's mass is the harmonic mean over directions.", "The distance to the next band is the least at one k-point, among the states within 0.1 eV of the edge.", "Coordinates of k are in the reciprocal axes of the conventional cell.", "The remaining notes are on the crystal's structure and ground state.", "A real form can lie above another if it is made at high pressure or temperature. DFT can also misrank two forms, as r²SCAN puts rutile above anatase, and hcp Co above bcc.", "The gap in r²SCAN is typically 20 to 30% too narrow, by our tests."], "caution": "Some of these results are doubtful; see the notes after them.", "values": {"electron_mass_mₑ": 4.3, "electron_masses_by_direction_mₑ": {"along c": 2.8, "along b": 3.5, "normal to the bc plane": 17}, "electron_density_of_states_mass_mₑ": 4.6, "effective_density_of_conduction_states_at_300_K_per_cm3": 2.5e+20, "conduction_bottom_at": "zone-boundary point k = (0.5, 0, 0)", "distance_to_the_next_conduction_band_eV": 0.0, "hole_mass_mₑ": 7.5, "hole_masses_by_direction_mₑ": {"along b": 5.4, "at 6° from a": 8.4, "at 6° from the normal to the ab plane": 10}, "hole_density_of_states_mass_mₑ": 7.6, "effective_density_of_valence_states_at_300_K_per_cm3": 5.3e+20, "valence_top_at": "Γ", "distance_to_the_next_valence_band_eV": 0.0}, "structure": {"cell": {"a": 7.856, "b": 7.667, "c": 8.133, "beta": 120.23}, "sites": [["Ba", "4e", 0.0042, 0.1425, 0.1869], ["Ba", "4e", 0.4595, 0.5062, 0.2303], ["O", "4e", 0.2255, 0.692, 0.6939], ["O", "4e", 0.2379, 0.2086, 0.0363], ["O", "4e", 0.2779, 0.1114, 0.9017], ["O", "4e", 0.2784, 0.611, 0.8789]], "relaxed_in": "r²SCAN", "starting_structure": "a calculated one from the Materials Project"}, "ground_state": {"method": "r²SCAN", "program": "dft", "energy_above_hull_meV_per_atom": 73, "magnetic_order": "none"}, "notes_on_the_results": {"notes": ["The remaining notes are on the crystal's structure and ground state.", "The crystal lies 73 meV per atom above another structure of this formula, a measured one (COD 9013413) in space group I4/mmm."], "on_the_method": {"known_error": "We have no test on bands as narrow as its electrons' and holes', whose masses depend strongly on the functional, and whose real carriers often hop as small polarons."}}, "run_times": {"this_property": ["r²SCAN single point with band energies, 6 runs (24 atoms, 3×3×3 k-mesh): from 8 s (bands at 32 k-points) to 34 s (bands at 320 k-points) on 16 vCPUs (AMD EPYC), summing to 2.2 min.", "BoltzTraP2, band interpolation and Boltzmann transport (24 atoms, 10 bands, 566 irreducible k-points): 15 s on 4 vCPUs (AMD EPYC).", "Together these used 36 vCPU-minutes."]}}